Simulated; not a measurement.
{"formula": "In2(CN2)3", "space_group": "R-3c", "property": "point defect", "of": {"defect": "Mg on In's site"}, "method": {"name": "DD-RSH-CAM supercell at one k-point, with the atoms held where r²SCAN left them after a search in PBEsol, and corrected for its size", "program": "VASP 6.6.1, with our DFT code for the band gap and the permittivities, and pydefect 0.10.1 for the correction", "known_error": "Four deep acceptors' levels were 0.4 to 1.2 eV deeper than measured."}, "notes": ["Charges from +1 to −1 were calculated, in a supercell of 66 atoms whose images lie 10.3 Å apart. There, at one mean-value k-point, away from Γ, VASP relaxed six defect structures with PBEsol, and then, with r²SCAN, the best at each charge that the defect held. A relaxation stops, often at its first step in the second functional, once it is predicted to gain under 4 meV more in the first or 8 meV in the second, and that gain is counted. One that runs out of steps may have up to 50 meV left. The size correction (after Kumagai and Oba) uses a static permittivity of 6.3 to 14.2 by axis.", "Only the nearest neighbours are listed, so longer bonds may be left out.", "The remaining notes are on the crystal's structure and ground state.", "The gap in r²SCAN is typically 20 to 30% too narrow, by our tests."], "values": {"host_band_gap_eV": 4.69, "stable_charges": [0, -1], "further_charges_may_be_stable": true, "transition_levels": [{"charges": "0/-1", "above_valence_band_eV": 1.18, "below_conduction_band_eV": 3.51}]}, "structure": {"cell": {"a": 6.094, "c": 28.914}, "sites": [["In", "12c", 0, 0, 0.1638], ["C", "18e", 0.303, 0, 0.25], ["N", "36f", 0.0047, 0.3987, 0.9574]], "relaxed_in": "r²SCAN", "starting_structure": "a calculated one from the Alexandria database"}, "ground_state": {"method": "r²SCAN", "program": "our DFT code", "energy_above_hull_meV_per_atom": 0, "magnetic_order": "none"}, "notes_on_the_results": {"notes": ["VASP then ran DD-RSH-CAM on three of the defect's structures and on the perfect cell, with the atoms held. Those are the states that were stable in r²SCAN or might become so, and the hybrid hasn't tested any other charge. The valence-band top is the perfect cell's highest level, moved by r²SCAN's step from its k-point to the true top, and the gap of 4.7 eV is DD-RSH-CAM's by our DFT code. DD-RSH-CAM's share of exact exchange falls from 100% at short range to 26% at long range, which is the inverse of the crystal's electronic permittivity, and is half way between at 0.4 Å.", "As the Fermi level rises through the gap, the defect's charge goes from 0 to −1. (0/−1) lies 1.18 eV above the valence-band top and 3.51 eV below the conduction-band bottom. No positive state was found to be stable in the gap (but no starting structure put a second hole into the first one's distortion).", "Counting from the valence-band top, the study from r²SCAN's energies, in HSE06's gap of 3.4 eV, has (0/−1) at 0.86 eV. That puts (0/−1) 2.51 eV below HSE06's conduction-band bottom. That study's energy at a charge of 0 isn't plain r²SCAN's, whose self-interaction tends to spread a carrier. The trapped hole's energy is taken from its orbital, as calculated in the same structure without that carrier.", "At a charge of −1, it has 6 N at 2.16 to 2.23 Å, where In had 6 N at 2.21 to 2.27 Å. At a charge of 0, with one unpaired electron and 70% of the atoms' spin on two N, it has 6 N at 2.16 to 2.25 Å, where In had 6 N at 2.21 to 2.27 Å.", "With self-interaction taken out, the study in r²SCAN traps a hole 0.86 eV from the valence-band top, at a charge of 0. Methods can differ by half an eV or more on such a carrier, even on one structure."]}, "run_times": {"this_property": ["Our DFT code, r²SCAN DFPT permittivity and Born charges with their ground state (22 atoms, 49 k-points, further k-points of its own for the field's response): 22 s on 16 vCPUs (AMD EPYC).", "Our DFT code, RPA@r²SCAN dielectric matrix at one q-point with its ground state (22 atoms, 4 k-points, 1,293 empty bands, 150 eV screening cutoff): 50 s on 16 vCPUs (Intel Xeon).", "Our DFT code, DD-RSH-CAM single point (22 atoms, 32 k-points): 29 s on 16 vCPUs (AMD EPYC).", "Our DFT code, DD-RSH-CAM's screened stand-in single point with band energies (22 atoms, 32 k-points, bands at 1 k-point): 35 s on 16 vCPUs (AMD EPYC).", "Our DFT code, r²SCAN single point (22 atoms, 32 k-points): 6 s on 4 vCPUs (Intel Xeon Platinum 8375C).", "Our DFT code, HSE06 single point with band energies (22 atoms, 32 k-points, bands at 1 k-point): 28 s on 16 vCPUs (AMD EPYC).", "Our DFT code, r²SCAN single point with band energies (22 atoms, 64 k-points, bands at 4 k-points): 2 s on one H100 GPU.", "Our DFT code, r²SCAN DFPT Γ-point phonons, permittivity and Born charges with their ground state (22 atoms, 49 k-points, further k-points of its own for the field's response): 2.1 min on 4 vCPUs (AMD EPYC).", "pydefect, finite-size charge corrections, 13 runs: 2 to 5 s each on 4 vCPUs, summing to 37 s.", "Its runs, timed or not, include those on the perfect crystal, and the semilocal search for the defect's structures."]}}